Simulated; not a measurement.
{"formula": "Hf5ZrN6", "space_group": "C2/m", "property": "optical response and colour of a metal", "method": {"name": "r²SCAN", "program": "dft", "known_error": "In our tests on 21 metals, its reflectance near 633 nm missed the measured one by 4 percentage points in the median, but by 19 to 28 in copper, TiN and AuAl₂, and in an earlier test by 38 in VN."}, "notes": ["The spectrum is that of independent particles, without local fields or spin–orbit coupling. The free electrons' damping isn't calculated, but taken as 0.1 eV. The transitions between bands are smeared by 0.1 eV, and their lifetimes, which would smooth peaks and dips, are left out.", "A reflectance is a flat surface's at normal incidence, and the colour is that of its mirror reflection in daylight. They and ε are means over polarisations. The film is free-standing and has that mean ε, and the sunlight is AM1.5G. The sphere is far smaller than the wavelength, and a value for a range is a mean over photon energy.", "The lowest plasmon is taken as the first energy at which ε₁ rises through zero with an ε₂ under 2, or under 5 if that zero is sharp. The strongest peak of energy loss can lie far higher."], "structure": {"cell": {"a": 5.557, "b": 9.625, "c": 5.554, "beta": 109.46}, "sites": [["Hf", "2a", 0, 0, 0], ["Hf", "4g", 0, 0.3347, 0], ["Hf", "4h", 0, 0.1659, 0.5], ["Zr", "2d", 0, 0.5, 0.5], ["N", "4i", 0.2449, 0, 0.7536], ["N", "8j", 0.2456, 0.1699, 0.246]], "relaxed_in": "r²SCAN", "starting_structure": "a calculated one from the Alexandria database"}, "values": {"unscreened_plasma_energy_of_free_electrons_eV": 7.8, "least_unscreened_plasma_energy_over_polarisations_eV": 7.58, "polarisation_of_plasmon_and_onset": "none, as they are those of the mean ε", "lowest_plasmon_eV": 3.51, "interband_onset_eV": null, "width_of_clear_window_above_plasmon_eV": 0.05, "reflectance_percent": {"450 nm": 85, "550 nm": 93, "633 nm": 95, "650 nm": 95}, "permittivity_at_633_nm": {"ε1": -17, "ε2": 1.8}, "interband_ε2": {"0.5 eV": 62, "0.75 eV": 15, "1 eV": 6.2, "1.25 eV": 3.2, "1.5 eV": 1.9, "2 eV": 0.93, "3 eV": 0.84, "5 eV": 2.1}, "plasmonic_quality_−ε1/ε2_at_633_nm": 9.4, "colour_CIELAB": {"L*": 97, "a*": -1, "b*": 6, "C*": 6}, "sunlight_absorbed_by_an_opaque_piece_percent": 9, "daylight_through_a_10_nm_film_percent": 60, "width_of_hyperbolic_range_eV": 0.0, "absorption_of_a_small_sphere_in_water_um2_per_um3": {"400 to 700 nm": 67, "700 to 1350 nm": 0.55}, "mean_interband_ε2_from_800_to_2500_nm": 12}, "ground_state": {"method": "r²SCAN", "program": "dft", "energy_above_hull_meV_per_atom": 41, "magnetic_order": "none"}, "notes_on_the_results": {"notes": ["The free electrons' plasma energy is 7.80 eV (8.1 at 44° from a, 7.7 along b and 7.6 at 25° from c). With the transitions between bands, the lowest plasmon lies at 3.51 eV, where the mean ε₁ rises through zero and ε₂, with the free electrons' part, is 1.1.", "The mean ε₂ of the transitions between bands is already over 1 at 0.3 eV, the lowest energy that is looked at, so no onset is given. But it falls under 1 higher up. Counting only energies below 5 eV, it stays there longest from 1.94 eV, and that stretch ends at 3.56 eV. It stays under 1 from the plasmon up to 3.56 eV, which is a clear window of 0.05 eV, less than the transitions are smeared by.", "Between 0.5 and 5 eV, a small sphere of it in water absorbs with its most prominent peak at 2.94 eV, where its cross-section for each volume is 292 μm² per μm³ and ε is −3.5 + 1.0i. The sphere's plasmon needs ε₁ near −3.5 and a small ε₂."]}, "run_times": {"this_property": ["r²SCAN single point with independent-particle optics (12 atoms, 8×8×8 k-mesh, 76 empty bands): 21 min on 16 vCPUs (AMD EPYC)."]}}